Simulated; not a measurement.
{"material": "amorphous Ge₅₄Ti₄₆ oxide", "family": "optical oxide films and glasses", "design": {"base": "Ti", "second": "Ge", "second_percent": 54, "third": null, "third_percent": 0, "fourth": null, "fourth_percent": 0}, "nominal_atomic_percent": {"Ge": 18.0, "O": 66.67, "Ti": 15.33}, "method": "The learned potential PET-MAD-S 1.6 cooled 6 melts of about 100 atoms (starting temperature 3200 to 3600 K) at 71 to 79 K/ps, with its pressure corrected to DFT's, to 45% of their starting temperature, and then to 300 K in a few ps. r²SCAN+rVV10 then relaxed each glass's atoms and volume at 0 K. Springs kept the hot anions from pairing. So fast a quench leaves more disorder than a real glass has, and the composition may really crystallise or unmix. VASP then calculated the cells in r²SCAN+rVV10 at one k-point, without spin. A cell counts as relaxed if no force is over 0.15 eV/Å. A learned potential proposes how the ions follow a strain or a field, and directions in which it slides are pinned. That can leave one cell's modulus a fifth too high. The moduli are Voigt's averages, an upper bound. Neighbours are counted within 1.32 times the cation's usual distance to its three nearest anions, and their means are over the cations. The mean bond length averages each kind of bond's median. The formation energy is from the elements' crystals and molecules, whose runs had their own cutoff and k-meshes, with no correction. The electrons' responses are plain r²SCAN's. The spectrum is of independent electrons on a finer mesh, with the empty bands raised by HSE06's shift. Tauc's line is fitted where α is 30,000 to 200,000 per cm, and no gap is given where it ends well below the cells' lowest transitions. The index is at 633 nm, from ε∞ in a finite field, with that spectrum's dispersion.", "check_against_measurements": {"summary": "Against measurements on dense films and bulk glasses of oxides and oxynitrides, this method's mean error, and its root-mean-square error in a change, were: density 1% low and 5% (45 cases); Young's modulus 18% low and 21% (29 cases); index 1% high and 3% (34 cases); dielectric constant κ 3% low and 37% (76 cases); Tauc gap 13% low and 23% (31 cases, and 1 with no value). Over amorphous materials of all sorts, they were 1% high and 2% for 50 bond lengths, and 1% high and 13% for 53 coordination numbers. No formation energy or thermal conductivity was compared.", "properties": {"density": {"bar": "met", "least_change_taken_as_resolved": "12%"}, "Young's modulus": {"bar": "missed, with an error in a change of 21% (23% among films), against a bar of 11% and 64% for predicting no change", "least_change_taken_as_resolved": "26%"}, "refractive index": {"bar": "missed, with an error in a change of 4.1% among films, against a bar of 3.5% and 19% for predicting no change", "least_change_taken_as_resolved": "7%"}, "dielectric constant κ": {"bar": "missed, with an error in a change of 37% (45% among films), against a bar of 15% and 90% for predicting no change", "least_change_taken_as_resolved": "57%"}, "Tauc gap": {"bar": "missed, with an error in a change of 23%, against a bar of 9% and 39% for predicting no change", "least_change_taken_as_resolved": "26%"}, "mean bond length": {"bar": "missed, with an error in a change of 2.7% among films, against a bar of 2% and 22% for predicting no change", "least_change_taken_as_resolved": "4%"}, "mean coordination number": {"bar": "missed, with an error in a change of 13% (15% among films), against a bar of 10% and 69% for predicting no change", "least_change_taken_as_resolved": "17%"}}}, "density_g_per_cm3": {"mean": 3.833, "standard_error": 0.134, "cells": 6}, "youngs_modulus_gpa": {"mean": 71.441, "standard_error": 6.54, "cells": 6}, "refractive_index": {"mean": 1.941, "standard_error": 0.053, "cells": 4}, "static_dielectric_constant": {"mean": 11.823, "standard_error": 1.173, "cells": 4}, "tauc_gap_ev": {"mean": 4.299, "standard_error": 0.14, "cells": 4}, "mean_coordination": {"mean": 4.645, "standard_error": 0.068, "cells": 6}, "mean_bond_length_angstrom": {"mean": 1.829, "standard_error": 0.009, "cells": 6}, "formation_energy_ev_per_atom": {"mean": -2.416, "standard_error": 0.008, "cells": 6}, "reuss_lower_bound_on_youngs_modulus_gpa": 65.867, "neighbours": {"Ge": {"O": {"number": 4.185, "median_distance_angstrom": 1.762}}, "O": {"Ge": {"number": 1.13, "median_distance_angstrom": 1.762}, "Ti": {"number": 1.192, "median_distance_angstrom": 1.892}}, "Ti": {"O": {"number": 5.185, "median_distance_angstrom": 1.892}}}, "spectrum": {"note": "Near and below the gap it includes the defect states that so fast a quench leaves.", "photon_energy_ev": [3.3, 3.8, 4.3, 4.8, 5.3, 5.8, 6.3, 6.8, 7.3], "epsilon_2": [0.0, 0.0, 0.025, 0.452, 1.556, 2.949, 3.576, 3.596, 3.595]}, "notes_on_the_results": {"remarks": ["HSE06's highest filled and lowest empty levels at Γ, which may be a defect's, lie 4.23, 4.58, 4.25, 4.23 eV apart in the cells. It puts the six levels on each side of the gap 1.27 eV further apart, on average, than r²SCAN does.", "Tauc's line is fitted to the cells' mean r²SCAN spectrum of independent electrons, raised by that much, where α is 30,000 to 200,000 cm⁻¹. α first reaches 10,000 cm⁻¹ at 4.55 eV and 100,000 cm⁻¹ at 5.05 eV.", "The cells' own indices are 2.011, 1.806, 1.898, 2.041, and those cells' mean density is 3.797 g/cm³."]}, "run_times": ["melt and quench on the learned potential PET-MAD-S 1.6 (with VASP's single points, to correct its pressure), 6 runs (99 to 102 atoms): 6,798 to 7,654 s each on 4 vCPUs (AMD EPYC).", "r²SCAN+rVV10 relaxation in VASP, 6 runs (99 to 102 atoms): 729 to 2,348 s each on 16 vCPUs (AMD EPYC, Intel Xeon).", "r²SCAN response to a field in VASP, 4 runs (99 to 102 atoms): 1,176 to 3,836 s each on 16 vCPUs (AMD EPYC, Intel Xeon).", "r²SCAN+rVV10 force constants in VASP, 4 runs (99 to 102 atoms): 1,493 to 2,117 s each on 16 vCPUs (AMD EPYC, Intel Xeon).", "r²SCAN+rVV10 elastic constants in VASP, 6 runs (99 to 102 atoms): 2,243 to 5,336 s each on 16 vCPUs (AMD EPYC, Intel Xeon).", "HSE06 levels in VASP, 4 runs (99 to 102 atoms): 237 to 423 s each on 16 vCPUs (AMD EPYC, Intel Xeon).", "r²SCAN optical spectrum in VASP, 4 runs (99 to 102 atoms): 1,015 to 1,785 s each on 16 vCPUs (AMD EPYC).", "r²SCAN response to a field in VASP (again, by damped steps, as the Born charges had missed their sum rule) (102 atoms): 3,013 s on 16 vCPUs (Intel Xeon)."]}